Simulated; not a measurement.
{"formula": "Mn2Se3", "space_group": "P-3m1", "property": "band gap", "method": {"name": "HSE06, without phonons or spin–orbit coupling", "program": "dft", "known_error": "In our tests HSE06 and r²SCAN disagreed on which magnets are half-metals, as on Co₂MnSi and Co₂FeSi, and we have no test of one spin's gap against measurement."}, "notes": ["HSE06 exaggerates a metal's splitting of the spins, and can make a half-metal of one that really has no such gap, or no moments.", "The calculation keeps the crystal's symmetry, so it could miss a gap that needs orbitals or charges to order, or atoms to pair.", "The remaining notes are on the crystal's structure and ground state.", "Without a U, r²SCAN+rVV10 can turn an insulating sulfide or selenide with moments into a metal, as r²SCAN did GaV₄S₈ in our tests, though most such metals had no gap in HSE06 either.", "r²SCAN+rVV10 can give a metal moments that are too large, or that the real one lacks, and can choose the wrong order.", "r²SCAN's large moments on Mn made several metals' volumes over 5% too large in our tests."], "caution": "The crystal's structure or ground state is in some doubt; see the notes after the results.", "values": {"band_gap_eV": 0.0, "gap_of_one_spin_eV": 2.11}, "structure": {"cell": {"a": 3.659, "c": 9.058}, "sites": [["Mn", "2d", "1/3", "2/3", 0.183], ["Se", "1a", 0, 0, 0], ["Se", "2d", "1/3", "2/3", 0.671]], "relaxed_in": "r²SCAN+rVV10", "starting_structure": "a calculated one from the Alexandria database"}, "ground_state": {"method": "r²SCAN+rVV10", "program": "dft", "energy_above_hull_meV_per_atom": 36, "band_gap_eV": 0.0, "magnetic_order": "ferromagnetic"}, "notes_on_the_results": {"notes": ["It is a half-metal in HSE06: the minority spin has a gap of 2.11 eV, with the Fermi level about 0.6 eV above the gap's lower edge.", "In r²SCAN+rVV10 it is a half-metal too.", "The remaining notes are on the crystal's structure and ground state.", "Another structure of this formula, one from Alexandria in space group C2/m, lies 30 meV per atom below the crystal.", "The Mn ions lie on a symmetry axis and, by a rough count from the net moment, may have their d level partly filled, and no run started from a Jahn–Teller distortion that alternates from ion to ion. So r²SCAN+rVV10 could have missed a gap that needs such a distortion, or an order of the orbitals or charges."]}, "run_times": {"this_property": ["HSE06 single point with band energies, 2 runs (5 atoms, 144 k-points, bands at 6 k-points, spin-polarised): 80 s to 1.9 min each on 16 vCPUs (Intel Xeon).", "PBEsol+U single point, 2 runs (5 atoms, 36 k-points, spin-polarised): 6 to 7 s each on 4 vCPUs (Intel Xeon).", "PBEsol+U search for the lowest filling of the orbitals (5 atoms, 36 k-points, spin-polarised, light settings): 4 s on 4 vCPUs (Intel Xeon).", "Together these used 53 vCPU-minutes."]}}